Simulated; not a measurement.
{"formula": "Ba4TiAs4", "space_group": "P-43n", "property": "electric field gradients and quadrupole couplings", "method": {"name": "r²SCAN+rVV10", "program": "dft", "known_error": "In our tests on 74 crystals, 83 quadrupole couplings of various elements lay typically 10% from the measured ones, and within 25% four times in five, though small ones can be far off."}, "notes": ["The gradients are for atoms at rest. Vzz is the tensor's principal value of largest size. A coupling is the size of eQVzz/h, for the isotope's tabulated quadrupole moment Q (Stone, IAEA, INDC(NDS)-0833, 2021). A site's number counts its element's sites in the structure's order.", "The remaining notes are on the crystal's structure and ground state.", "The gap in r²SCAN+rVV10 is typically 20 to 30% too narrow, by our tests."], "values": {"sites": {"Ba1": {"Vzz_1e21_V_per_m2": -3.13, "asymmetry": 0.0, "isotope": "137Ba", "quadrupole_coupling_size_MHz": 17.9, "highest_NQR_line_MHz": 8.94}, "Ba2": {"Vzz_1e21_V_per_m2": 1.83, "asymmetry": 0.2, "isotope": "137Ba", "quadrupole_coupling_size_MHz": 10.4, "highest_NQR_line_MHz": 5.26}, "Ti1": {"Vzz_1e21_V_per_m2": 0.0}, "Ti2": {"Vzz_1e21_V_per_m2": 0.87, "asymmetry": 0.0, "isotope": "49Ti", "quadrupole_coupling_size_MHz": 5.21, "highest_NQR_line_MHz": 1.12}, "As1": {"Vzz_1e21_V_per_m2": -4.84, "asymmetry": 0.0, "Vzz_axis": "along ⟨111⟩ (towards a neighbouring Ti)", "isotope": "75As", "quadrupole_coupling_size_MHz": 36.4, "highest_NQR_line_MHz": 18.2}, "As2": {"Vzz_1e21_V_per_m2": -5.07, "asymmetry": 0.17, "Vzz_axis": "along ⟨111⟩ (towards a neighbouring Ti)", "isotope": "75As", "quadrupole_coupling_size_MHz": 38.2, "highest_NQR_line_MHz": 19.2}}}, "structure": {"cell": {"a": 13.456}, "sites": [["Ba", "8e", 0.1485, 0.1485, 0.1485], ["Ba", "24i", 0.0924, 0.3515, 0.8635], ["Ti", "2a", 0, 0, 0], ["Ti", "6c", 0.25, 0.5, 0], ["As", "8e", 0.394, 0.394, 0.394], ["As", "24i", 0.105, 0.3513, 0.612]], "relaxed_in": "r²SCAN+rVV10", "starting_structure": "a measured one from the Crystallography Open Database"}, "ground_state": {"method": "r²SCAN+rVV10", "program": "dft", "energy_above_hull_meV_per_atom": 0, "magnetic_order": "none"}, "notes_on_the_results": {"notes": ["By Löwdin's projections, As1's p orbital along the axis of Vzz holds 1.33 electrons, and the two across it 1.36 each on average; As2's p orbital along the axis of Vzz holds 1.33 electrons, and the two across it 1.35 each on average. These counts move charge from anions to cations, so they compare only between sites with like neighbours, and to about 0.03 electron. In our tests an imbalance of under 0.2 electron followed the gradient poorly."]}, "run_times": {"this_property": ["r²SCAN+rVV10 single point with electric field gradients (72 atoms, 3×3×3 k-mesh): 2.4 min on 16 vCPUs (AMD EPYC).", "r²SCAN+rVV10 single point (72 atoms, 3×3×3 k-mesh): 3.4 min on 16 vCPUs (AMD EPYC).", "Together these used 94 vCPU-minutes."]}}